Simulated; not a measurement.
{"formula": "AuGa2", "space_group": "Fm-3m", "property": "the elastic constants, and the bulk, shear and Young's moduli", "method": {"name": "small strains, starting from the crystal as relaxed in vdW-DF3-opt2", "program": "VASP 6.6.1", "run_in": "vdW-DF3-opt2", "as_run": ["VASP strained the relaxed crystal, in vdW-DF3-opt2."], "in_general": "The cell is strained slightly along each independent direction, its atoms are relaxed, and the elastic constants are read from the stresses, in the ground state's own method and magnetic order. The moduli are Hill's means for a dense polycrystal at 0 K. They say how a perfect crystal gives at first, and nothing of when it yields or breaks. Our DFT code, VASP or ABINIT gives the forces and stresses, and our own scripts fit the constants to them. Outside our DFT code they also relax the atoms, and they correct VASP's stress for its cutoff."}, "notes": ["VASP strained the relaxed crystal, in vdW-DF3-opt2."], "structure": {"cell": {"a": 6.174}, "sites": [["Au", "4a", 0, 0, 0], ["Ga", "8c", 0.25, 0.25, 0.25]], "relaxed_in": "vdW-DF3-opt2", "starting_structure": "a measured one from the Crystallography Open Database"}, "values": {"bulk_modulus_in_GPa": 71, "shear_modulus_in_GPa": 17, "Young's_modulus_in_GPa": 46}, "notes_on_the_results": {"notes": ["Elastic constants in GPa (atoms relaxed under strains of about 2%): C₁₁ = 85.2, C₁₂ = 63.7, C₄₄ = 22.1.", "A polycrystal, by Hill's mean: bulk modulus 70.9 GPa, shear modulus 16.5 GPa, Young's modulus 46.0 GPa, Poisson's ratio 0.39."]}, "run_times": {"this_calculation": ["The learned potential PET-OMat, finite-difference Hessian to precondition DFT's relaxation, 2 runs (3 atoms): 9 to 10 s each on 4 vCPUs (AMD EPYC).", "VASP, vdW-DF3-opt2 relaxation in a fixed cell for the elastic constants, 2 runs (3 atoms, 17×17×17 k-mesh): 4.3 min (2 steps) and 6.5 min (3 steps) on 16 vCPUs (AMD EPYC).", "Together these used 2.9 vCPU-hours."]}}